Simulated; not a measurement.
{"formula": "Hf2RuPdBi2", "space_group": "I-42d", "property": "point defect", "of": {"defect": "interstitial H"}, "method": {"name": "r²SCAN supercell at one k-point, searched from several starting structures in PBEsol, corrected for its size, and set against HSE06's band edges", "program": "VASP 6.6.1, with our DFT code for the band edges and the permittivity, and pydefect 0.10.1 for the correction", "known_error": "Hydrogen's levels were 0.07 eV from measured ones on average in eight semiconductors; formation energies were 0.5 eV off for Schottky and Frenkel pairs, nearly all in halides, and a like calculation of neutral oxygen vacancies was 0.8 eV off."}, "notes": ["This method can miss carriers that trap themselves on low-spin Co in its oxides, so it may miss one on Pd and Ru here, and a shallow level may in truth be deep.", "H₂ is taken as no richer than at 1000 K and 1 bar, and all else is at 0 K.", "Only its likeliest places were calculated, so a lower one may have been missed. Only the nearest neighbours are listed, so longer bonds may be left out.", "The remaining notes are on the crystal's structure and ground state.", "Without spin–orbit coupling, the gap in r²SCAN of a compound of Pb, Bi or Po can be far wider than the real one, as it is in PbTe and Bi₂Te₃."], "caution": "Some of these results are doubtful; see the notes after them.", "structure": {"cell": {"a": 6.424, "c": 12.797}, "sites": [["Hf", "8d", 0.2403, 0.25, 0.125], ["Ru", "4a", 0, 0, 0], ["Pd", "4b", 0, 0, 0.5], ["Bi", "8d", 0.7517, 0.25, 0.125]], "relaxed_in": "r²SCAN", "starting_structure": "a calculated one from the Open Quantum Materials Database"}, "values": {"host_band_gap_eV": 0.55, "stable_charges": [1, 0], "transition_levels": [{"charges": "+1/0", "above_valence_band_eV": 0.55, "below_conduction_band_eV": 0.0, "kind": "shallow donor"}], "formation_energy_with_fermi_level_at_valence_band_top_eV": {"+1": 0.73, "0": 1.28, "-1": 2.06}, "formation_energy_with_fermi_level_in_mid_gap_eV": 1.01, "growth_for_these_energies": {"favours_the_defect": "most", "chemical_potentials_from_elements_at_0_K_eV": {"H": -0.71}, "in_equilibrium_with": ["H₂ gas at 1000 K and 1 bar"]}}, "ground_state": {"method": "r²SCAN", "program": "our DFT code", "energy_above_hull_meV_per_atom": 31, "magnetic_order": "none"}, "notes_on_the_results": {"notes": ["Charges from +1 to −1 were calculated, in a supercell of 60 atoms whose images lie 12.0 Å apart. There, at one mean-value k-point, away from Γ, VASP relaxed twelve defect structures with PBEsol, and then, with r²SCAN, the best at each charge that the defect held. A relaxation stops, often at its first step in the second functional, once it is predicted to gain under 4 meV more in the first or 8 meV in the second, and that gain is counted. One that runs out of steps may have up to 50 meV left. The size correction (after Kumagai and Oba) uses a static permittivity of 25 to 26 by axis, from our DFT code's perturbation theory with r²SCAN. That functional gives this crystal a direct gap of only 0.34 eV, so the permittivity is a rough one, from a coarse k-mesh that avoids the points of high symmetry.", "Aligned by the mean electrostatic potential, HSE06's valence-band top lies 0.13 eV below r²SCAN's, and its conduction-band bottom 0.09 eV above r²SCAN's, whose gap is 0.33 eV with the supercell's settings. These values leave out spin–orbit coupling, which widens the ground state's gap by 0.03 eV. Unless it is said below, a deep level stays put while those edges move, so its depth changes by that edge's shift.", "The level (+1/0) is shallow: no deeper state of its electron was found by a search that began in PBEsol, and a hydrogen-like model with a calculated band mass of 0.17 free-electron masses binds it by under 0.01 eV. No negative state was found to be stable in the gap (though the crossing (+1/−1) lies only 0.12 eV inside the conduction band).", "At a charge of +1, it has 1 Ru at 1.65 Å.", "At a charge of −1 it or the atoms near it can rearrange, but the best such structure that was found misses being stable by 0.24 eV where it comes nearest: it has 2 Hf at 2.05 to 2.45 Å."]}, "run_times": {"this_property": ["Our DFT code, r²SCAN single point (12 atoms, 32 k-points): 10 s on 4 vCPUs (AMD EPYC).", "Our DFT code, HSE06 single point with band energies (12 atoms, 75 k-points, bands at 2 k-points): 2.3 min on 16 vCPUs (AMD EPYC).", "Our DFT code, r²SCAN single point with band energies (12 atoms, 75 k-points, bands at 4 k-points): 17 s on 4 vCPUs (AMD EPYC).", "Our DFT code, r²SCAN DFPT permittivity and Born charges with their ground state (12 atoms, 32 k-points): 19 min on 4 vCPUs (AMD EPYC).", "Our DFT code, r²SCAN DFPT Γ-point phonons with their ground state (12 atoms, 32 k-points): 15 min on 16 vCPUs (AMD EPYC).", "pydefect, finite-size charge corrections, 12 runs: 2 s each on 4 vCPUs, summing to 24 s.", "Its runs, timed or not, include those on the perfect crystal, and any on an element, but not those behind its hull of competing phases."]}}